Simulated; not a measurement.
{"material": "amorphous Sb₁₇As₆Te₇₇", "family": "chalcogenide glasses", "design": {"Ge": 0, "As": 6, "Sb": 17, "Si": 0, "Ga": 0, "chalcogens": {"Te": 100}}, "nominal_atomic_percent": {"Sb": 17, "As": 6, "Te": 77.0}, "method": "One small cell of this glass, which a learned potential quenched from the melt. r²SCAN-D3 in the DFT code relaxed the atoms without spin, in a cell whose volume the potential had set, and HSE06 was run on the result. A gap lies between a cell's highest filled and lowest empty levels at Γ. The gap without tail states leaves about four orbitals per hundred atoms out of each band. The formation energy is from the elements' crystals, with no correction. The quench is many orders of magnitude faster than any real melt's, and the glass has no hydrogen or pores, so a deposited film may be denser or lighter. This composition may crystallise or unmix when it is really melted. In tests r²SCAN-D3 lowered the potential's resting cells by 20 to 75 meV/atom, so the potential's structures are approximate. No glass with Sb and without Ge was compared with measurements. In such selenides this potential has given Sb four Se at 2.72 Å, where measured Ge–Ga–Sb–Se glasses have three at 2.58 Å, so this network may be its artefact.", "check_against_measurements": "None of these values has been checked against measurements.", "atoms_in_the_cell": {"As": 4, "Sb": 14, "Te": 61}, "shows_crystalline_order": false, "formation_energy_ev_per_atom": 0.05, "r2scan_gap_ev": 0.331, "r2scan_gap_without_tail_states_ev": 0.744, "hse06_gap_ev": 0.488, "hse06_gap_without_tail_states_ev": 0.979, "relaxation": {"converged": true, "steps": 32, "energy_change_ev": -3.424, "largest_force_left_ev_per_angstrom": 0.05}, "structure_from_the_learned_potential": {"cubic_cell_side_angstrom": 13.946, "positions_angstrom": {"As": [[9.601, 4.488, 6.613], [1.26, 3.379, 4.279], [9.765, 3.453, 8.879], [7.628, 2.151, 8.524]], "Sb": [[6.427, 12.54, 4.015], [4.746, 4.717, 2.387], [13.854, 3.057, 11.951], [9.093, 8.511, 7.964], [7.628, 7.235, 4.107], [1.284, 7.071, 11.681], [7.909, 4.882, 13.903], [13.288, 5.201, 1.249], [2.003, 12.724, 0.471], [7.032, 12.977, 10.942], [4.75, 4.616, 11.729], [13.516, 10.185, 6.852], [3.119, 0.357, 4.892], [13.372, 12.78, 11.17]], "Te": [[13.354, 0.059, 5.421], [11.521, 0.969, 11.005], [9.79, 0.89, 2.439], [3.451, 3.097, 5.709], [9.183, 12.308, 12.742], [7.523, 5.188, 10.91], [7.762, 2.654, 5.842], [8.372, 13.57, 8.428], [12.794, 12.585, 0.049], [5.063, 13.093, 6.5], [4.023, 3.18, 9.195], [7.811, 13.401, 1.068], [5.087, 9.163, 6.742], [11.542, 4.901, 12.253], [4.806, 6.903, 4.189], [1.437, 6.653, 7.092], [2.04, 1.437, 1.557], [11.019, 10.856, 10.592], [13.093, 11.791, 3.799], [1.946, 4.736, 13.309], [11.06, 5.203, 3.181], [1.929, 8.969, 5.545], [1.311, 5.779, 3.238], [4.91, 12.492, 13.54], [6.613, 9.662, 9.231], [0.307, 9.389, 9.584], [1.015, 12.606, 7.502], [9.158, 13.901, 5.147], [5.35, 2.268, 13.384], [4.971, 0.78, 2.747], [11.726, 7.381, 6.663], [2.309, 11.403, 3.145], [2.513, 11.079, 9.558], [4.525, 9.938, 12.493], [11.02, 8.235, 4.012], [4.057, 6.111, 7.919], [11.617, 9.968, 0.02], [4.932, 10.418, 2.698], [10.272, 2.973, 0.126], [7.446, 1.77, 11.637], [7.356, 9.11, 11.935], [13.461, 3.875, 6.209], [13.478, 8.527, 1.513], [11.683, 1.725, 8.32], [12.17, 6.141, 9.556], [0.674, 4.536, 9.456], [7.501, 4.179, 2.837], [3.865, 7.423, 10.482], [10.274, 11.116, 4.39], [1.924, 0.651, 11.657], [7.584, 9.929, 5.531], [9.809, 7.708, 10.678], [9.613, 7.15, 0.4], [1.764, 9.108, 13.71], [13.242, 2.153, 0.934], [7.662, 8.768, 1.616], [3.837, 0.333, 9.563], [5.247, 6.476, 0.212], [10.849, 11.375, 7.867], [7.625, 6.078, 7.31], [11.69, 2.676, 4.346]]}}, "structure_relaxed_by_dft": {"cubic_cell_side_angstrom": 13.946, "positions_angstrom": {"As": [[9.353, 4.185, 6.552], [1.403, 3.303, 4.218], [9.644, 3.419, 8.926], [7.494, 2.058, 8.734]], "Sb": [[6.723, 12.485, 4.184], [4.6, 4.791, 2.451], [13.887, 2.941, 11.899], [8.889, 8.543, 8.03], [7.557, 7.123, 4.266], [1.363, 6.94, 11.602], [7.606, 5.016, 13.945], [13.519, 5.203, 1.146], [2.095, 12.577, 0.429], [7.099, 13.033, 11.365], [4.772, 4.788, 11.603], [12.648, 10.03, 6.672], [3.497, 0.44, 4.749], [13.715, 12.796, 10.77]], "Te": [[13.615, 0.456, 5.293], [11.644, 0.784, 10.95], [9.982, 0.904, 2.942], [3.86, 3.258, 5.215], [9.34, 12.094, 13.012], [7.613, 5.33, 10.959], [7.687, 2.171, 6.044], [8.41, 13.571, 8.918], [12.977, 12.7, 13.839], [5.478, 13.418, 6.577], [3.778, 3.429, 9.027], [8.18, 13.33, 1.206], [3.788, 10.271, 6.008], [11.546, 4.677, 12.278], [4.581, 6.942, 4.276], [1.252, 6.85, 6.996], [2.271, 1.377, 1.395], [11.456, 10.094, 10.928], [12.944, 12.534, 3.308], [2.096, 4.585, 13.198], [10.799, 4.881, 2.476], [1.477, 9.074, 5.051], [1.24, 5.783, 3.385], [5.079, 12.297, 0.361], [6.516, 9.779, 9.019], [0.059, 8.783, 9.184], [0.465, 12.652, 7.7], [9.574, 13.438, 5.407], [5.35, 2.377, 13.19], [5.395, 0.712, 2.671], [11.667, 7.231, 6.499], [1.756, 11.634, 3.155], [2.142, 10.741, 8.962], [4.394, 10.593, 12.117], [10.869, 7.614, 3.873], [3.95, 6.672, 7.703], [11.871, 9.944, 0.242], [4.666, 10.491, 3.291], [10.366, 2.834, 0.381], [7.675, 1.808, 11.831], [7.076, 9.345, 11.754], [0.017, 3.515, 6.477], [13.83, 8.371, 1.329], [11.542, 1.714, 8.299], [12.156, 6.102, 9.686], [0.741, 4.793, 9.488], [7.398, 4.422, 3.027], [3.859, 7.619, 10.428], [10.525, 10.896, 4.457], [2.076, 0.427, 11.637], [7.819, 9.964, 5.648], [9.553, 7.858, 10.995], [9.548, 7.166, 0.571], [2.206, 9.161, 13.568], [13.431, 1.956, 0.821], [7.798, 8.943, 1.739], [3.805, 0.694, 9.504], [5.329, 6.671, 0.228], [10.615, 11.082, 8.402], [7.464, 5.958, 7.212], [11.838, 2.682, 4.669]]}}, "run_times": ["a learned potential's quench at 0.5 K/ps in LAMMPS, 4 melts to a run, 4 runs (400 atoms): 4,234 to 5,151 s each on 4 vCPUs (AMD EPYC).", "a learned potential's quench of 6 small cells in LAMMPS (79 atoms): 222 s on 4 vCPUs (AMD EPYC).", "r²SCAN-D3 relaxation, 6 runs (78 to 79 atoms): 141 to 270 s each on 16 vCPUs (AMD EPYC, Intel Xeon).", "r²SCAN-D3 single point, 6 runs (78 to 79 atoms): 9 to 17 s each on 16 vCPUs (AMD EPYC, Intel Xeon).", "HSE06 single point, 6 runs (78 to 79 atoms): 32 to 50 s each on 16 vCPUs (AMD EPYC, Intel Xeon)."]}